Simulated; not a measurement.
{"material": "Rh2B", "space_group": "Pnma (62)", "method": "Plane-wave PAW DFT in our DFT code, on a perfect, fully ordered crystal, which may really be disordered, or stable only at another pressure or temperature. The main method, r²SCAN, relaxed it at 0 K within its space group, and searched its primitive cell for a lower electronic or magnetic state. Its Fermi surface is in r²SCAN, PBEsol, LAK (the meta-GGA of Lebeda, Aschebrock and Kümmel), HSE06 and r²SCAN with spin–orbit coupling, all from that structure and any moments, with no further search. Spin–orbit coupling is left out unless it's named. The interpolated bands were cut into sheets at a row of energies, for a thermal mean at 295 K, and Chambers's formula was summed over the electrons' semiclassical orbits on them, without magnetic breakdown. Except in any section on phonons, the scattering isn't calculated. Every state is assumed to have either the same mean free path λ or the same relaxation time, whose size then cancels from the weak-field Hall coefficient. In r²SCAN, PBEsol, LAK, HSE06 and r²SCAN with spin–orbit coupling the sheets are the program's coarser ones, since the run with the usual ones failed. The Hall tensors for assumed scattering in r²SCAN, PBEsol, LAK, HSE06 and r²SCAN with spin–orbit coupling, at 295 K, and any bands' parts of them, come instead from further runs, in which our own code summed the weak-field limit of Chambers's formula over the sheets' triangles, with no orbits. Those sheets were cut at the usual accuracy, though in PBEsol, LAK, HSE06 and r²SCAN with spin–orbit coupling without the program's optional refinement.", "definitions": "The Hall tensor R is that of E = (R B) × J, and is negative for electrons. Its mean is a third of its trace. The Hall density is 1/|eR|, from that mean, and counts the carriers only for a single round pocket. ρλ is the resistivity times an equal path, and its mean is that of the mean conductivity. The Hall mobility is the size of the mean R over the mean resistivity, so in an anisotropic metal it mixes directions. It's left out where the anisotropy is extreme, or puts it above the mobility for every choice of axes. The ballistic conductance is per area of the named plane. x lies along a, y in the plane of a and b, and z at right angles to both.", "tests": "Our tests, as shares of a Hall tensor's largest component (or of 0.5e-10 m³/C, if that is more), for assumed scattering: in the main method, finer meshes and sheets moved about 4,000 metals' tensors at 0 K by a median 0.3%, about one in 100 by over 10%, and the worst by 56%. Our own sum over the triangles stands in for the orbits where the usual sheets failed, where ρλ differs over tenfold between directions, or where the tensors at 0 and 295 K lie very far apart. In PBEsol, VASP with BoltzTraP2 repeated 131 cells of up to 8 atoms within a median 2.5% for equal paths and 5% for equal times, though a tenth were over about 20% off, and the worst 73%. The finer settings moved the mean transverse magnetoresistance at 100 T nm by a median 0.3% of itself and up to 20%, where it's over 0.001%. HSE06's k-mesh is twice as coarse as the others', and neither it nor the phonons' meshes were tested.", "lab_check": "Our Hall coefficients missed their lab check, which was fixed beforehand for equal paths. In 15 nonmagnetic compounds at room temperature, two of them silicides and none an aluminide, the main method's differed from the measured ones by a median 59%, with one sign wrong, and 5 of 14 elements' signs were wrong too. For equal times the compounds' differed by 57%, with no sign wrong. With the phonons' own scattering they differed by 39%, with no sign wrong, in the 14 that gave a value. Most of the measurements are of films or were read off figures, and three doubtful ones were left out. Other studies of three of our worst misses, which we looked for only afterwards, differ from those used by up to tenfold and lie nearer to ours, so these figures may overstate our errors up to twofold.", "series": ["The B–Rh system: Hall coefficients", "Crystals in Pnma with 4+4 Rh and 4 X in the primitive cell: Hall coefficients"], "doubts": ["Some of these results are doubtful; see the notes after them."], "with_the_phonons'_scattering": "Its phonons weren't calculated, so its stability is unchecked too.", "Hall_coefficient_at_295_K_for_assumed_scattering_1e-10_m3_C": {"r²SCAN": {"equal_mean_free_paths": {"field along a": 0.482, "field along b": -2.5, "field along c": 0.981, "mean": -0.346}, "equal_relaxation_times": {"field along a": -0.669, "field along b": -2.33, "field along c": 2.05, "mean": -0.317}}, "PBEsol": {"equal_mean_free_paths": {"field along a": 0.724, "field along b": -2.27, "field along c": 1.09, "mean": -0.152}, "equal_relaxation_times": {"field along a": 0.079, "field along b": -1.74, "field along c": 2.41, "mean": 0.249}}, "LAK": {"equal_mean_free_paths": {"field along a": 0.272, "field along b": -2.59, "field along c": 0.737, "mean": -0.529}, "equal_relaxation_times": {"field along a": -1.11, "field along b": -2.66, "field along c": 1.42, "mean": -0.782}}, "HSE06": {"equal_mean_free_paths": {"field along a": -1.1, "field along b": -2.65, "field along c": 0.03, "mean": -1.24}, "equal_relaxation_times": {"field along a": -2.01, "field along b": -2.06, "field along c": 1.24, "mean": -0.943}}, "r²SCAN with spin–orbit coupling": {"equal_mean_free_paths": {"field along a": 0.385, "field along b": -3.09, "field along c": 0.518, "mean": -0.728}, "equal_relaxation_times": {"field along a": -1.12, "field along b": -2.7, "field along c": 1.84, "mean": -0.661}}}, "its_mean_for_equal_paths": {"sign": "All 5 methods with a value have it negative, though they share that assumption.", "range_across_methods_1e-10_m3_C": 1.09, "as_percent_of_their_mean_size": 180.0, "equal_times_give_the_opposite_sign_in": ["PBEsol"]}, "from_that_mean": {"r²SCAN": {"sign": "as of electrons", "Hall_density_1e22_per_cm3": 18.0, "Hall_density_per_atom": 2.07, "Hall_mobility_for_each_nm_of_path_cm2_V_s": 0.278}, "LAK": {"sign": "as of electrons", "Hall_density_1e22_per_cm3": 11.8, "Hall_density_per_atom": 1.35, "Hall_mobility_for_each_nm_of_path_cm2_V_s": 0.431}, "HSE06": {"sign": "as of electrons", "Hall_density_1e22_per_cm3": 5.04, "Hall_density_per_atom": 0.578, "Hall_mobility_for_each_nm_of_path_cm2_V_s": 0.937}, "r²SCAN with spin–orbit coupling": {"sign": "as of electrons", "Hall_density_1e22_per_cm3": 8.57, "Hall_density_per_atom": 0.984, "Hall_mobility_for_each_nm_of_path_cm2_V_s": 0.553}}, "by_band_in_r²SCAN_for_equal_paths": {"about": "The bands near the Fermi level, upwards in energy, but for those with next to no part. Two that a screw axis sticks together on a face of the zone count as one.", "bands": [{"percent_of_the_conductivity": 1.4, "part_of_the_mean_Hall_coefficient_1e-10_m3_C": 0.316}, {"percent_of_the_conductivity": 43.0, "part_of_the_mean_Hall_coefficient_1e-10_m3_C": 2.11}, {"percent_of_the_conductivity": 55.6, "part_of_the_mean_Hall_coefficient_1e-10_m3_C": -2.77}]}, "magnetoresistance": {"about": "The rise of the resistivity in a field, in % and to no finer than 0.001, for equal paths. It depends only on the field times the path. A mean is over fields and currents along x, y and z. These values have no lab check.", "transverse_mean": {"r²SCAN": {"100 T nm": 2.6, "1000 T nm": 53.0}, "PBEsol": {"100 T nm": 2.7, "1000 T nm": 54.0}, "LAK": {"100 T nm": 2.6, "1000 T nm": 53.0}, "HSE06": {"100 T nm": 2.2, "1000 T nm": 47.0}, "r²SCAN with spin–orbit coupling": {"100 T nm": 2.6, "1000 T nm": 58.0}}, "longitudinal_mean": {"r²SCAN": {"100 T nm": 1.2, "1000 T nm": 18.0}, "PBEsol": {"100 T nm": 1.3, "1000 T nm": 19.0}, "LAK": {"100 T nm": 1.2, "1000 T nm": 18.0}, "HSE06": {"100 T nm": 0.85, "1000 T nm": 14.0}, "r²SCAN with spin–orbit coupling": {"100 T nm": 0.96, "1000 T nm": 14.0}}, "in_r²SCAN_at_100_T_nm": {"field along x": {"current along x": 1.3, "current along y": 2.3, "current along z": 3.1}, "field along y": {"current along x": 2.1, "current along y": 1.0, "current along z": 2.3}, "field along z": {"current along x": 3.1, "current along y": 2.7, "current along z": 1.5}}}, "Fermi_surface": {"r²SCAN": {"rho_lambda_1e-16_ohm_m2": {"along a": 11.5, "along b": 10.9, "along c": 16.0, "mean": 12.4}, "mean_speed_1e5_m_s": 2.75, "ballistic_conductance_1e15_S_m2": {"(001)": 0.495, "(100)": 0.619, "(010)": 0.649, "(110)": 0.645, "(101)": 0.598, "(011)": 0.628, "(111)": 0.629}}, "PBEsol": {"rho_lambda_1e-16_ohm_m2": {"along a": 11.6, "along b": 11.4, "along c": 15.3, "mean": 12.5}, "mean_speed_1e5_m_s": 2.56, "ballistic_conductance_1e15_S_m2": {"(001)": 0.511, "(100)": 0.619, "(010)": 0.626, "(110)": 0.631, "(101)": 0.597, "(011)": 0.613, "(111)": 0.619}}, "LAK": {"rho_lambda_1e-16_ohm_m2": {"along a": 11.5, "along b": 10.3, "along c": 16.6, "mean": 12.3}, "mean_speed_1e5_m_s": 2.82, "ballistic_conductance_1e15_S_m2": {"(001)": 0.482, "(100)": 0.624, "(010)": 0.678, "(110)": 0.665, "(101)": 0.6, "(011)": 0.65, "(111)": 0.645}}, "HSE06": {"rho_lambda_1e-16_ohm_m2": {"along a": 12.5, "along b": 10.8, "along c": 18.4, "mean": 13.2}, "mean_speed_1e5_m_s": 3.66, "ballistic_conductance_1e15_S_m2": {"(001)": 0.434, "(100)": 0.568, "(010)": 0.638, "(110)": 0.621, "(101)": 0.553, "(011)": 0.606, "(111)": 0.602}}, "r²SCAN with spin–orbit coupling": {"rho_lambda_1e-16_ohm_m2": {"along a": 12.6, "along b": 11.3, "along c": 16.9, "mean": 13.2}, "mean_speed_1e5_m_s": 2.57, "ballistic_conductance_1e15_S_m2": {"(001)": 0.463, "(100)": 0.57, "(010)": 0.617, "(110)": 0.613, "(101)": 0.557, "(011)": 0.6, "(111)": 0.599}}}, "at_0_K": {"Hall_coefficient_1e-10_m3_C": {"r²SCAN": {"equal_mean_free_paths": {"field along a": -0.126, "field along b": -2.66, "field along c": 1.62, "mean": -0.39}, "equal_relaxation_times": {"field along a": -1.11, "field along b": -2.45, "field along c": 2.38, "mean": -0.392}}}, "largest_change_of_a_component_with_finer_meshes_and_sheets_in_r²SCAN": {"equal_mean_free_paths": {"1e-10_m3_C": 0.007, "percent_of_the_largest_component": 0.3}, "equal_relaxation_times": {"1e-10_m3_C": 0.009, "percent_of_the_largest_component": 0.4}}}, "copper_calculated_likewise": {"Hall_coefficient_at_295_K_1e-10_m3_C": {"with_the_phonons'_scattering": {"r²SCAN": -0.399, "PBEsol": -0.389, "RPBE": -0.477}, "equal_mean_free_paths": {"r²SCAN": -0.357, "PBEsol": -0.358, "LAK": -0.35, "HSE06": -0.375}, "equal_relaxation_times": {"r²SCAN": -0.452, "PBEsol": -0.453, "LAK": -0.444, "HSE06": -0.472}}, "transverse_magnetoresistance_at_100_T_nm_percent": {"r²SCAN": 0.027, "PBEsol": 0.027, "LAK": 0.027, "HSE06": 0.028}}, "structure_in_r²SCAN": {"conventional_cell": {"lengths_A": [5.2855, 3.817, 6.824], "angles_deg": [90.0, 90.0, 90.0]}, "primitive_vectors_A": [[5.2855, 0.0, 0.0], [0.0, 3.817, 0.0], [0.0, 0.0, 6.824]], "fractional_sites": [["Rh", 0.0021, 0.25, 0.1481], ["Rh", 0.4979, 0.75, 0.6481], ["Rh", 0.9979, 0.75, 0.8519], ["Rh", 0.5021, 0.25, 0.3519], ["Rh", 0.1207, 0.25, 0.5988], ["Rh", 0.3793, 0.75, 0.0988], ["Rh", 0.8793, 0.75, 0.4012], ["Rh", 0.6207, 0.25, 0.9012], ["B", 0.2273, 0.25, 0.8981], ["B", 0.2727, 0.75, 0.3981], ["B", 0.7727, 0.75, 0.1019], ["B", 0.7273, 0.25, 0.6019]]}, "notes_on_the_results": {"doubts": ["In HSE06 the program warned of a possible lower state, with a gap or unpaired spins, though true metals can get that warning too. None was searched for.", "For a field along at least one axis, the Hall coefficient's sign depends on the scattering.", "In r²SCAN its bands' parts of the mean Hall coefficient for equal paths nearly cancel, so unequal scattering could change even its sign."]}, "run_times": ["r²SCAN relaxation of the crystal, with a search for lower electronic states, in our DFT code (12 atoms): 287 s on 32 vCPUs (Intel Xeon).", "r²SCAN Fermi sheets at 295 K, with their orbits in a magnetic field, in our DFT code, in which at least one calculation stopped for want of memory: 337 s on 16 vCPUs (AMD EPYC 9755).", "r²SCAN Fermi sheets at 295 K, with their orbits in a magnetic field, in our DFT code (12 atoms): 193 s on 16 vCPUs (Intel Xeon).", "r²SCAN Fermi sheets at 0 K, with their orbits in a magnetic field, in our DFT code, 2 runs (12 atoms): 51 to 117 s each on 16 vCPUs (Intel Xeon).", "PBEsol Fermi sheets at 295 K, with their orbits in a magnetic field, in our DFT code, in which at least one calculation stopped for want of memory: 341 s on 16 vCPUs (Intel Xeon).", "PBEsol Fermi sheets at 295 K, with their orbits in a magnetic field, in our DFT code (12 atoms): 70 s on 16 vCPUs (Intel Xeon).", "LAK Fermi sheets at 295 K, with their orbits in a magnetic field, in our DFT code, in which at least one calculation stopped for want of memory: 110 s on 16 vCPUs (AMD EPYC).", "LAK Fermi sheets at 295 K, with their orbits in a magnetic field, in our DFT code (12 atoms): 93 s on 16 vCPUs (AMD EPYC).", "HSE06 Fermi sheets at 295 K, with their orbits in a magnetic field, in our DFT code, in which at least one calculation stopped for want of memory: 212 s on 16 vCPUs (Intel Xeon).", "HSE06 Fermi sheets at 295 K, with their orbits in a magnetic field, in our DFT code (12 atoms): 73 s on 16 vCPUs (Intel Xeon).", "r²SCAN with spin–orbit coupling Fermi sheets at 295 K, with their orbits in a magnetic field, in our DFT code, in which at least one calculation stopped for want of memory: 882 s on 16 vCPUs (Intel Xeon).", "r²SCAN with spin–orbit coupling Fermi sheets at 295 K, with their orbits in a magnetic field, in our DFT code (12 atoms): 193 s on 16 vCPUs (Intel Xeon).", "r²SCAN Fermi sheets at 295 K, for the sum over their triangles, in our DFT code (12 atoms): 490 s on 16 vCPUs (Intel Xeon).", "PBEsol Fermi sheets at 295 K, for the sum over their triangles, in our DFT code (12 atoms): 67 s on 16 vCPUs (AMD EPYC).", "LAK Fermi sheets at 295 K, for the sum over their triangles, in our DFT code (12 atoms): 63 s on 16 vCPUs (AMD EPYC).", "HSE06 Fermi sheets at 295 K, for the sum over their triangles, in our DFT code (12 atoms): 90 s on 16 vCPUs (AMD EPYC).", "r²SCAN with spin–orbit coupling Fermi sheets at 295 K, for the sum over their triangles, in our DFT code, in which at least one calculation stopped for want of memory: 111 s on 16 vCPUs (AMD EPYC).", "r²SCAN with spin–orbit coupling Fermi sheets at 295 K, for the sum over their triangles, in our DFT code (12 atoms): 177 s on 32 vCPUs (Intel Xeon)."]}